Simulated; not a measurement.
{"subject": "Diffusion of one Co adatom on Ta(110)", "series": ["Adatoms on Ta(110), in which the adatom changes", "Co adatoms on metals' bcc (110) faces, in which the substrate's metal changes"], "substrate": "The cell has Ta₆₄ and one adatom, in 11.41 × 11.41 Å at 109°, and is 22.5 Å high. It was cut from the bcc crystal (a = 3.294 Å in r²SCAN+rVV10), with close-packed rows along x, and its lowest 32 atoms are held. The clean slab was relaxed in each semilocal method, also from one random shake, which found nothing lower by over 0.02 eV. No other reconstruction was tried, whatever the real face does.", "method": {"r²SCAN+rVV10": "Plane-wave PAW in the DFT code, with a cutoff of 510 eV (the middle of a smooth one), 3 × 3 k-points centred on Γ, Gaussian smearing of 0.15 eV extrapolated to zero, and a dipole correction. Spin is collinear, with a free moment. Each site and saddle is converged to 0.03 eV/Å on DFT's own forces, and each saddle's DFT curvature along its path is negative or nearly zero, unless a doubt says otherwise. Forces had an SCF tolerance of 1e-6 eV an atom, which is looser than the default. Each energy had the default, and the program's search for lower electronic states.", "PBEsol": "Converged in the same way at its own lattice constant (-0.4%), with a cutoff of 420 eV. Its points began at r²SCAN+rVV10's, and it had no search of its own for other sites or paths.", "RPBE": "Converged in the same way at its own lattice constant (+1.4%), with a cutoff of 420 eV. Its points began at r²SCAN+rVV10's, and it had no search of its own for other sites or paths.", "search": "The learned potential PET-OMat-S v1.0.0, corrected to this case's 11 r²SCAN+rVV10 points, proposed the structures. From 6 unlike places it found 1 site and traced 2 paths between sites, and 1 exchange with one surface atom, of which DFT followed the lowest if it came within about 0.6 eV of the hops. Every energy here is DFT's, but which sites a saddle joins, and the stability of each point in other directions, rest on that corrected potential. An exchange that DFT didn't follow can still end far below the adatom's lowest site.", "left_out": "The energies have no zero-point or thermal part, and no spin–orbit coupling. The cell is neutral, and the surface has no defects but those named."}, "known_errors": ["Against 87 measured barriers on flat faces, mostly of metals, r²SCAN+rVV10's median error is 26% (0.08 eV), more often too high than too low, which misses our mark of 20%. Between cases that share an adatom or a substrate and differ by over 0.1 eV, it has the right order in 169 of 186 pairs, with a mean error of 47% of the mean difference. The measurements have errors too, and those of different laboratories sometimes differ severalfold. On the 67 that all three have, the median errors are 25% in r²SCAN+rVV10, 26% in PBEsol and 19% in RPBE.", "Against 26 measured adsorption energies of metal atoms, nearly all on metals, r²SCAN+rVV10's median error is 26% (0.53 eV; always guessing the measured median gives 15%), and it binds too strongly in 21. That misses our mark of 10%.", "A harder search from other starts, begun on another potential, was made for 24 random cases of this sort. It changed none of 31 barriers by over 0.03 eV, and 2 more had a value in only one of the searches. Rearranged structures are only met by chance, and it met one over 0.1 eV below the usual search's lowest in 1 of those cases. In one its lowest site was 1.6 eV (20%) higher.", "In 15 random cases on flat metals, two more layers with a finer k-mesh and more vacuum changed barriers by a mean of 0.01 eV (2% of their mean size) and at most 0.03 eV, and adsorption energies by a mean of 0.04 eV (1% or less of their mean size) and at most 0.14 eV. In 1 case the larger cell gave no barrier. In one more the two cells' lowest sites were unlike structures, 2.8 eV apart.", "In 11 random cases on flat metals, a wider cell changed barriers by a mean of 0.01 eV (3% of their mean size) and at most 0.07 eV, and adsorption energies by a mean of 0.04 eV (1% of their mean size) and at most 0.11 eV. In one more the two cells' lowest sites were unlike structures, 1.1 eV apart."], "meanings": "An adsorption energy is from the clean slab and the free atom, and is negative where the atom binds. A barrier for hopping is the highest saddle on the lowest route that was found from the adatom's lowest site to a copy of it, less that site's energy. A structure counts as rearranged, and not as a site, if an atom of the slab has left its place, or if the adatom lies over 2 Å below where it would touch the slab from above (by covalent radii).", "energies_eV": {"barrier for hopping, in the easiest direction": {"r²SCAN+rVV10": 0.473, "PBEsol": 0.569, "RPBE": 0.515}, "adsorption energy": {"r²SCAN+rVV10": -4.68, "PBEsol": -5.614, "RPBE": -4.39}}, "agreement_between_methods": ["The barrier for hopping spans 0.096 eV among these 3 methods, or 18% of their mean size.", "The adsorption energy spans 1.224 eV among these 3 methods, or 25% of their mean size.", "They agree on the sign of each energy that more than one of them gives."], "rates_per_second": {"about": "At 25, 100, 250 and 400 °C, for crossing one copy of that saddle from the site that its barrier counts from, by transition-state theory with no tunnelling or recrossing. Every method takes r²SCAN+rVV10's prefactors, which treat the adatom alone, on a held slab, as a quantum harmonic oscillator. The prefactors haven't been checked against measurements, and an error of 0.1 eV in a barrier changes a rate 49-fold at 25 °C and 5.6-fold at 400 °C.", "hopping, in the easiest direction": {"prefactor": "2.5e12, 2.4e12, 2.4e12, 2.4e12 (from vibrations of 2.0, 4.7 and 5.5 THz at the site, and 4.0 and 5.2 THz across the saddle)", "r²SCAN+rVV10": "2.5e4, 1.0e6, 6.8e7, 7.0e8", "PBEsol": "5.9e2, 5.1e4, 8.0e6, 1.3e8", "RPBE": "4.8e3, 2.7e5, 2.7e7, 3.4e8", "fastest_over_slowest": "42, 20, 8.4, 5.2"}}, "routes_in_r²SCAN+rVV10": {"barrier for hopping, in the easiest direction": "Routes of this height span the whole plane. On the corrected potential one of them has 1 move, of 2.9 Å, and advances by (-2.9, 0.0) Å."}, "sites_and_saddles_in_r²SCAN+rVV10": {"lowest site": {"place": "a long bridge (the lattice's own site)", "nearest_neighbours_A": "2 Ta at 2.45, 2 Ta at 2.77", "height_over_the_clean_slab's_outermost_atom_A": 1.7, "most_displaced_atom_of_the_slab": "Ta, by 0.11 Å", "adatom's_Bader_charge_e": -0.57, "adatom's_Hirshfeld_moment_muB": 1.69, "cell's_moment_muB": 1.45, "change_in_the_work_function_eV": -0.23, "atoms_around_the_adatom_A": "Co 0.00 0.00 0.00; Ta 1.01 1.43 -1.72; Ta -1.01 -1.42 -1.72; Ta 1.83 -1.30 -1.62; Ta -1.83 1.30 -1.62; Ta 0.00 0.00 -3.95"}, "saddle of the hop": {"energy_over_the_lowest_site_eV": 0.473, "place": "a short bridge", "nearest_neighbours_A": "2 Ta at 2.41", "height_over_the_clean_slab's_outermost_atom_A": 1.86, "most_displaced_atom_of_the_slab": "Ta, by 0.13 Å", "adatom's_Bader_charge_e": -0.45, "adatom's_Hirshfeld_moment_muB": 1.86, "cell's_moment_muB": 1.72, "change_in_the_work_function_eV": -0.29, "adatom's_rough_share_of_the_motion_along_the_path": 0.93, "atoms_around_the_adatom_A": "Co 0.00 0.00 0.00; Ta 0.50 -1.40 -1.90; Ta -0.50 1.40 -1.90; Ta -2.30 -1.30 -1.77; Ta 2.30 1.30 -1.77; Ta -3.37 1.36 -1.84; Ta 3.37 -1.36 -1.84"}}, "clean_surface": {"work_function_eV": {"r²SCAN+rVV10": 4.99, "PBEsol": 4.88, "RPBE": 4.65}, "top_layer's_d_band_centre_from_the_Fermi_level_eV": {"r²SCAN+rVV10": {"Ta": 1.23}}}, "free_atom": {"moment_muB": {"r²SCAN+rVV10": 3.0, "PBEsol": 3.0, "RPBE": 3.0}}, "notes_on_the_results": {"doubts": ["The methods give the adatom unlike spins at its lowest site, with 1.7 μB in r²SCAN+rVV10, 0.0 μB in PBEsol and 0.6 μB in RPBE."]}, "run_times": ["r²SCAN+rVV10 relaxation of a bulk metal in the DFT code (1 atoms): 12 s on 8 vCPUs (AMD EPYC).", "r²SCAN+rVV10 relaxation of a clean slab (64 atoms): 846 s on 16 vCPUs (AMD EPYC).", "search for sites and paths on the learned potential PET-OMat-S v1.0.0 (65 atoms): 77 s on 8 vCPUs (Intel Xeon).", "r²SCAN+rVV10 single points that steer the search in the DFT code, 2 runs (65 atoms): 632 to 957 s each on 16 vCPUs (AMD EPYC).", "search for sites and paths on the learned potential PET-OMat-S v1.0.0, corrected to the DFT points so far, 3 runs (65 atoms): 72 to 143 s each on 8 vCPUs (AMD EPYC).", "r²SCAN+rVV10 points that settle a minimum, and its search for lower states, in the DFT code (65 atoms): 1,184 s on 16 vCPUs (AMD EPYC).", "r²SCAN+rVV10 points that settle a saddle, and its search for lower states, in the DFT code (65 atoms): 1,241 s on 32 vCPUs (AMD EPYC).", "r²SCAN+rVV10 single point of a clean slab, with the search for lower states, in the DFT code (64 atoms): 969 s on 16 vCPUs (AMD EPYC).", "r²SCAN+rVV10 states of a free atom in the DFT code (1 atoms): 152 s on 8 vCPUs (AMD EPYC).", "r²SCAN+rVV10 single points for the adatom's vibrations in the DFT code, 2 runs (65 atoms): 1,699 to 2,041 s each on 16 vCPUs (AMD EPYC).", "PBEsol relaxation of a bulk metal in the DFT code (1 atoms): 8 s on 8 vCPUs (AMD EPYC).", "PBEsol relaxation of a clean slab, 2 runs (64 atoms): 30 to 420 s each on 16 vCPUs (AMD EPYC).", "PBEsol single point of a clean slab, with the search for lower states, in the DFT code (64 atoms): 391 s on 16 vCPUs (AMD EPYC).", "PBEsol states of a free atom in the DFT code (1 atoms): 26 s on 8 vCPUs (AMD EPYC).", "PBEsol points that settle a minimum, and its search for lower states, in the DFT code (65 atoms): 904 s on 16 vCPUs (AMD EPYC).", "PBEsol points that settle a saddle, and its search for lower states, in the DFT code (65 atoms): 2,667 s on 32 vCPUs (AMD EPYC).", "RPBE relaxation of a bulk metal in the DFT code (1 atoms): 9 s on 8 vCPUs (AMD EPYC).", "RPBE relaxation of a clean slab, 2 runs (64 atoms): 38 to 529 s each on 16 vCPUs (AMD EPYC).", "RPBE single point of a clean slab, with the search for lower states, in the DFT code (64 atoms): 413 s on 16 vCPUs (AMD EPYC).", "RPBE states of a free atom in the DFT code (1 atoms): 30 s on 8 vCPUs (AMD EPYC).", "RPBE points that settle a minimum, and its search for lower states, in the DFT code (65 atoms): 892 s on 16 vCPUs (AMD EPYC).", "RPBE points that settle a saddle, and its search for lower states, in the DFT code (65 atoms): 725 s on 16 vCPUs (AMD EPYC)."]}